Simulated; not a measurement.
{"formula": "LaRu2GeP", "space_group": "I4mm", "property": "Mössbauer parameters", "of": {"nucleus": "99Ru"}, "method": {"name": "r²SCAN", "program": "dft", "known_error": "In our tests its isomer shifts missed 11 measured ones by 0.06 mm/s on average, of a range of 1.9."}, "notes": ["The parameters are for atoms at rest. Velocities are for the γ ray of 89.4 keV. The coupling is eQVzz, for the excited level's tabulated quadrupole moment Q of +231 mb (Stone, IAEA, INDC(NDS)-0833, 2021).", "The isomer shift is against Ru metal, from the density at the nucleus by a straight line that is fitted to the measured shifts of 11 sites. Four of those are complex ions, which we calculated in salts of our own choice. We haven't compared this nucleus's calculated couplings with measured ones."], "structure": {"cell": {"a": 4.176, "c": 10.287}, "sites": [["La", "2a", 0, 0, 0], ["Ru", "4b", 0, 0.5, 0.2394], ["Ge", "2a", 0, 0, 0.3641], ["P", "2a", 0, 0, 0.6397]], "relaxed_in": "r²SCAN", "starting_structure": "a calculated one from the Open Quantum Materials Database"}, "values": {"sites": {"Ru": {"isomer_shift_mm_per_s": -0.44, "quadrupole_coupling_mm_per_s": 0.2, "Vzz_1e21_V_per_m2": 2.55, "asymmetry": 0.66, "Vzz_axis": "along c"}}}, "ground_state": {"method": "r²SCAN", "program": "dft", "energy_above_hull_meV_per_atom": 0, "magnetic_order": "none"}, "notes_on_the_results": {"notes": ["By Löwdin's projections, Ru's d orbitals hold 7.50 electrons, and dxy + dx²−y² − (dxz + dyz)/2 − dz² is −0.20, with z along the axis of Vzz. These counts move charge from anions to cations, so they compare only between sites with like neighbours, and to about 0.03 electron. A positive imbalance makes Vzz more positive, but uneven p orbitals, which aren't counted, often outweigh it."]}, "run_times": {"this_property": ["r²SCAN single point with electric field gradients, 2 runs (5 atoms): 24 s (2,025 k-points) and 51 s (4,608 k-points) on 4 vCPUs (AMD EPYC).", "r²SCAN single point (5 atoms, 972 k-points): 18 s on 4 vCPUs (AMD EPYC).", "Together these used 6.2 vCPU-minutes."]}}